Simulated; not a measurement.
{"formula": "C5H4CuN3O", "space_group": "Pnma", "property": "electric field gradients and quadrupole couplings", "method": {"name": "r²SCAN+rVV10", "program": "dft", "known_error": "In our tests on 74 crystals, 83 quadrupole couplings of various elements lay typically 10% from the measured ones, and within 25% four times in five, though small ones can be far off."}, "notes": ["The gradients are for atoms at rest. Vzz is the tensor's principal value of largest size. A coupling is the size of eQVzz/h, for the isotope's tabulated quadrupole moment Q (Stone, IAEA, INDC(NDS)-0833, 2021). A site's number counts its element's sites in the structure's order.", "Our tests had no ²H, and no ¹⁴N in a molecule. Where water or a CH₃, NH₃ or NH₄ group turns, a measured coupling is an average, and can be far smaller.", "The remaining notes are on the crystal's structure and ground state.", "r²SCAN+rVV10 puts Cu's and Ag's filled d levels too high, so such a compound's gap is typically 0.6 to 1.1 eV too narrow, and can close."], "caution": "Some of these results are doubtful; see the notes after them.", "values": {"sites": {"Cu": {"Vzz_1e21_V_per_m2": 5.01, "asymmetry": 0.79, "Vzz_axis": "at 64° to its shortest bond (to N)", "isotope": "63Cu", "quadrupole_coupling_size_MHz": 26.6, "highest_NQR_line_MHz": 14.6}, "C1": {"Vzz_1e21_V_per_m2": -3.27, "asymmetry": 0.27}, "C2": {"Vzz_1e21_V_per_m2": 2.76, "asymmetry": 0.92}, "C3": {"Vzz_1e21_V_per_m2": 2.74, "asymmetry": 0.94}, "O": {"Vzz_1e21_V_per_m2": 9.33, "asymmetry": 0.19, "isotope": "17O", "quadrupole_coupling_size_MHz": 5.78, "highest_NQR_line_MHz": 1.72}, "N1": {"Vzz_1e21_V_per_m2": -1.16, "asymmetry": 0.49, "isotope": "14N", "quadrupole_coupling_size_MHz": 0.575, "highest_NQR_line_MHz": 0.501}, "N2": {"Vzz_1e21_V_per_m2": -7.14, "asymmetry": 0.34, "isotope": "14N", "quadrupole_coupling_size_MHz": 3.53, "highest_NQR_line_MHz": 2.95}, "H1": {"Vzz_1e21_V_per_m2": 2.78, "asymmetry": 0.07, "isotope": "2H", "quadrupole_coupling_size_MHz": 0.192, "highest_NQR_line_MHz": 0.148}, "H2": {"Vzz_1e21_V_per_m2": 2.75, "asymmetry": 0.09, "isotope": "2H", "quadrupole_coupling_size_MHz": 0.19, "highest_NQR_line_MHz": 0.147}}}, "structure": {"cell": {"a": 5.72, "b": 11.679, "c": 8.733}, "sites": [["Cu", "4c", 0.1832, 0.25, 0.147], ["C", "4c", 0.1208, 0.25, 0.4921], ["C", "8d", 0.0436, 0.5271, 0.8546], ["C", "8d", 0.1197, 0.0753, 0.9155], ["O", "4c", 0.1979, 0.25, 0.6192], ["N", "4c", 0.0411, 0.25, 0.3647], ["N", "8d", 0.077, 0.1039, 0.0623], ["H", "8d", 0.0771, 0.5498, 0.7364], ["H", "8d", 0.213, 0.1366, 0.8451]], "relaxed_in": "r²SCAN+rVV10", "starting_structure": "a measured one from the Crystallography Open Database"}, "ground_state": {"method": "r²SCAN+rVV10", "program": "dft", "energy_above_hull_meV_per_atom": 247, "magnetic_order": "none"}, "notes_on_the_results": {"notes": ["By Löwdin's projections, Cu's d orbitals hold 9.66 electrons, and dxy + dx²−y² − (dxz + dyz)/2 − dz² is +0.06, with z along the axis of Vzz. These counts move charge from anions to cations, so they compare only between sites with like neighbours, and to about 0.03 electron. A positive imbalance makes Vzz more positive, but uneven p orbitals, which aren't counted, often outweigh it.", "Where the asymmetry is near 1, Vzz's sign and axis say little.", "The remaining notes are on the crystal's structure and ground state.", "Its volume ends 6% smaller than in the measured structure from which it began."]}, "run_times": {"this_property": ["r²SCAN+rVV10 single point with electric field gradients (56 atoms, 80 k-points): 19 s on 16 vCPUs (AMD EPYC).", "r²SCAN+rVV10 single point (56 atoms, 80 k-points): 29 s on 16 vCPUs (AMD EPYC).", "Together these used 13 vCPU-minutes."]}}